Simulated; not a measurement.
{"formula": "Cs2TlCeF6", "space_group": "Fm-3m", "property": "effective masses", "method": {"name": "r²SCAN+U without spin–orbit coupling or phonons, as the bare bands' conductivity masses, averaged over each edge's carriers at 300 K", "program": "The DFT code and BoltzTraP2 26.3.1"}, "notes": ["The distance to the next band is the least at one k-point, among the states within 0.1 eV of the edge.", "A density-of-states mass is that of one band with both spins which would hold as many carriers.", "Spin–orbit coupling on its heavy atoms can change the masses markedly.", "The moments are held in their order, which a real crystal may have lost at 300 K. Another order, even of nearly the same energy, can halve or double a heavy mass.", "Values are capped at 50 mₑ. A heavier mass is only rough, and the interpolation's noise can make it far too light.", "These masses can depend strongly on the U, and with the same U two codes differed by a quarter in one of our tests. Real carriers in such a crystal may hop as small polarons, which are left out.", "Coordinates of k are in the reciprocal axes of the conventional cell.", "The remaining notes are on the crystal's structure and ground state.", "In our tests on UO₂, CeO₂ and CeF₃, the gap in r²SCAN+U was about 1 to 3 eV too narrow (against the measured gaps in Chen and Kaltsoyannis, J. Phys. Chem. C 126, 11426, 2022; Lukens et al., Chemical Science, 2023; and Itoh et al., Journal of Luminescence, 2009).", "With spin–orbit coupling a gap in r²SCAN+U is usually too narrow, so it needn't be nearer the real one than the gap without.", "r²SCAN+U can choose the wrong magnetic order, or give one to a crystal that really has none."], "caution": "Some of these results are doubtful; see the notes after them.", "values": {"electron_mass_mₑ": 8.8, "electron_density_of_states_mass_mₑ": 9.5, "effective_density_of_conduction_states_at_300_K_per_cm3": 7.3e+20, "conduction_bottom_at": "X", "distance_to_the_next_conduction_band_of_its_spin_eV": 0.0, "distance_to_the_conduction_bottom_of_the_other_spin_eV": 0.17, "hole_mass_mₑ": "over 50", "hole_density_of_states_mass_mₑ": 29, "effective_density_of_valence_states_at_300_K_per_cm3": 4e+21, "valence_top_at": "W", "distance_to_the_next_valence_band_of_its_spin_eV": 2.66, "distance_to_the_valence_top_of_the_other_spin_eV": 2.63}, "structure": {"cell": {"a": 9.872}, "sites": [["Cs", "8c", 0.25, 0.25, 0.25], ["Tl", "4a", 0, 0, 0], ["Ce", "4b", 0.5, 0.5, 0.5], ["F", "24e", 0.2686, 0, 0]], "relaxed_in": "r²SCAN+U (U = 1 eV on Ce)", "starting_structure": "a calculated one from the Alexandria database"}, "ground_state": {"method": "r²SCAN+U", "program": "dft", "energy_above_hull_meV_per_atom": 56, "magnetic_order": "ferromagnetic", "kind_of_order_is_decided_in_this_method": false}, "notes_on_the_results": {"notes": ["The valence band comes within 0.02 eV of its top at X too.", "Holes, whose edge lies at W: 23000 mₑ in all directions. Their band comes within 0.02 eV of that edge at X, where the gap counts as direct. Their density-of-states mass, that of one band with both spins which would hold as many carriers as all their valleys do, is 29.3 mₑ. At the edge's own wavevector, the next band of its spin lies 3.02 eV lower. Among the states within 0.1 eV of the edge, that vertical distance falls to about 2.66 eV. The other spin's edge lies about 2.63 eV lower.", "HSE06 puts the conduction bottom near k = (0.67, 0, 0), so the electrons' masses may differ from these.", "HSE06 puts the valence top near k = (0.67, 0, 0), so the holes' masses may differ from these.", "The gap of these bands, 2.28 eV, is well under HSE06's, 3.91, so their edges may be other states than the real ones, or have other shapes.", "The conduction band may be cerium's 4f, which r²SCAN misplaces.", "A check of the slopes at some points suggests that the interpolation makes the holes about 7% too light.", "The remaining notes are on the crystal's structure and ground state.", "The magnetic order is undecided, since the lowest states are too close to rank with confidence."], "on_the_method": {"known_error": "We have no test on magnets or on bands as narrow as its electrons' and holes', whose masses depend strongly on the functional and the U, and whose real carriers often hop as small polarons."}}, "run_times": {"this_property": ["r²SCAN+U single point with band energies, 2 runs (10 atoms, 6×6×6 k-mesh, spin-polarised): 37 s (bands at 1 k-point) and 48 s (bands at 16 k-points) on 4 vCPUs (Intel Xeon).", "r²SCAN+U single point with band energies, 4 runs (10 atoms, 6×6×6 k-mesh, spin-polarised): from 9 s (bands at 80 k-points) to 48 s (bands at 320 k-points) on 16 vCPUs, summing to 1.7 min.", "BoltzTraP2, band interpolation and Boltzmann transport (10 atoms, 6 bands, 113 irreducible k-points): 5 s on 4 vCPUs (AMD EPYC).", "Together these used 33 vCPU-minutes."]}}